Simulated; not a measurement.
{"material": "amorphous Si₃₉Hf₃₆Al₂₅ oxide", "nominal_atomic_percent": {"Al": 8.7, "Hf": 12.52, "O": 65.22, "Si": 13.57}, "how_its_cells_were_made": "The learned potential PET-MAD-S 1.6 cooled 6 melts of about 101 atoms (starting temperature 4000 to 4500 K) at 88 to 98 K/ps, with its pressure corrected to DFT's, to 45% of their starting temperature, and then to 300 K in a few ps. VASP, in r²SCAN+rVV10 without spin, then relaxed each glass's atoms and volume at 0 K. Springs kept the hot anions from pairing. So fast a quench leaves more disorder than a real glass has, and the composition may really crystallise or unmix.", "cell": "Number 6 of 6. One cell's values scatter about the glass's.", "atoms_in_the_cell": {"Al": 8, "Hf": 13, "O": 66, "Si": 14}, "structure": {"method": "A learned potential's quench, last relaxed in r²SCAN+rVV10 by our DFT code.", "cubic_cell_side_angstrom": 10.915, "positions_angstrom": {"Al": [[10.58, 9.76, 5.83], [7.91, 7.94, 9.34], [5.97, 9.34, 1.78], [5.19, 7.04, 0.5], [2.93, 9.5, 0.74], [10.86, 2.31, 8.97], [4.91, 7.45, 8.67], [8.11, 8.12, 6.0]], "Hf": [[7.26, 1.36, 0.77], [8.93, 10.64, 8.59], [1.81, 6.3, 1.71], [2.02, 7.0, 9.48], [2.42, 3.48, 4.0], [10.14, 5.25, 9.84], [5.1, 3.35, 1.27], [4.88, 8.6, 4.95], [2.25, 10.59, 4.08], [4.24, 4.55, 9.48], [6.02, 1.53, 8.58], [9.92, 3.96, 4.84], [5.15, 0.9, 4.04]], "O": [[7.96, 7.79, 4.17], [2.67, 5.61, 3.77], [5.55, 5.7, 8.35], [0.66, 3.39, 10.23], [5.73, 2.3, 10.49], [0.35, 6.75, 8.25], [6.22, 7.82, 9.84], [7.31, 0.47, 7.26], [9.86, 3.84, 8.39], [9.02, 8.03, 1.76], [4.58, 4.19, 3.06], [4.0, 6.64, 10.09], [9.25, 4.54, 0.49], [4.83, 10.84, 8.66], [2.91, 8.4, 4.18], [4.57, 3.1, 8.02], [8.75, 6.49, 9.5], [8.95, 10.22, 5.58], [8.65, 3.09, 5.98], [2.68, 10.45, 10.21], [1.62, 4.16, 1.87], [1.0, 1.68, 1.17], [8.17, 8.88, 7.87], [3.23, 3.25, 0.15], [10.31, 5.48, 6.0], [10.84, 10.27, 7.6], [7.54, 0.66, 9.81], [2.56, 5.22, 8.77], [2.52, 10.57, 7.51], [4.63, 8.93, 0.76], [1.41, 7.12, 5.86], [7.07, 0.77, 4.52], [5.55, 4.67, 6.01], [3.15, 3.7, 5.79], [7.25, 3.12, 8.23], [5.48, 9.77, 3.36], [5.42, 5.05, 0.29], [5.58, 1.4, 2.07], [0.62, 9.21, 4.44], [0.67, 3.06, 4.64], [0.84, 5.98, 10.84], [5.2, 2.02, 5.77], [7.44, 6.55, 6.54], [5.0, 7.41, 6.78], [6.5, 7.64, 1.78], [0.69, 7.04, 3.12], [5.16, 6.76, 4.14], [9.96, 8.03, 6.22], [8.87, 9.21, 10.28], [3.42, 8.5, 8.64], [1.21, 1.87, 7.88], [0.89, 0.37, 5.6], [7.9, 5.69, 2.49], [3.97, 10.48, 5.13], [9.48, 1.59, 7.92], [2.07, 7.97, 0.48], [10.29, 10.32, 1.3], [3.13, 1.63, 3.69], [9.17, 1.68, 1.11], [2.45, 10.27, 2.21], [6.62, 9.33, 5.8], [9.39, 3.74, 3.0], [3.91, 6.48, 1.82], [7.51, 10.21, 1.36], [10.5, 0.81, 9.98], [7.17, 3.33, 1.59]], "Si": [[7.46, 10.77, 5.76], [7.87, 7.27, 2.68], [1.61, 3.11, 0.59], [4.22, 5.79, 3.3], [8.98, 9.43, 0.98], [8.68, 2.97, 7.58], [1.16, 0.45, 7.21], [4.6, 3.37, 6.38], [10.53, 0.92, 0.69], [3.39, 10.16, 8.81], [8.45, 4.31, 1.84], [0.02, 6.79, 6.65], [5.97, 6.01, 6.78], [1.42, 7.77, 4.37]]}}, "density": {"method": "The volume that VASP's r²SCAN+rVV10 gave after the learned potential's quench.", "known_error": "It was 4% from the measured density (root mean square) in 45 oxide glasses and dense films.", "g_per_cm3": 5.09}, "thermal_conductivity": {"method": "Calculated by the harmonic theory of Allen and Feldman, in r²SCAN+rVV10 without spin, by our plane-wave PAW DFT code. That relaxed the cell's atoms again at its volume, to 0.003 eV/Å, and found its force constants by perturbation theory, at 500 eV and Γ. They were interpolated to 4×4×4 wavevectors, with the long-ranged forces of the Born charges. A mode's diffusivity sums its couplings to the others by the heat flux, and we gave that sum's delta function a Gaussian's standard deviation of 1.3 meV, which is four spacings of the lower half of the modes. The modes have Bose–Einstein statistics, and the structure is frozen at every temperature. Anharmonicity, the long free paths of sound waves, any electrons' heat and a film's interfaces are left out.", "known_error": "It usually reads low, and it failed its check on films. For about 55 bulk oxide glasses at room temperature, it gave a median 0.8 of the measured value, and 0.65 to 1.1 for eight in ten. About a quarter of those were measured as diffusivities, which we multiplied by our own heat capacities. For 19 oxide and nitride films the median was 0.8 too, but that range was 0.5 to 1.6, and it predicted the changes between one laboratory's films no better than assuming none. In–Zn and In–Ga–Zn oxides read 0.45 to 0.75, and no oxide of Hf or Zr could be checked. Other temperatures are nearly unchecked, and the cold values can be much lower still, as Si₃N₄'s was at 100 K.", "at_300_k_w_per_m_k": 0.676, "along_x_y_and_z_at_300_k_w_per_m_k": [0.643, 0.698, 0.687], "by_temperature_w_per_m_k": {"100 K": 0.328, "150 K": 0.457, "200 K": 0.552, "250 K": 0.623, "300 K": 0.676, "400 K": 0.747, "500 K": 0.79, "600 K": 0.817}}, "dielectric_response": {"method": "Perturbation theory in r²SCAN+rVV10 by our DFT code, on a shifted 2×2×2 mesh, with the ions' part from the harmonic modes at Γ. One soft mode can dominate that part in a cell.", "known_error": "These weren't themselves checked against measurements. In 356 oxide cells both constants were a median 2% above those of a method in VASP, whose static constant erred by about 25% against measured oxides. That one was 1.6 to 1.8 times too high for five of nine films with much La or Zr, and only 0.4 to 0.6 of the four highest measured constants, those of Nb₂O₅, SrTa₂O₆, LaLuO₃ and a bismuth borate.", "electronic_dielectric_constant": 3.03, "static_dielectric_constant": 8.16, "mean_born_charges_e": {"Al": 2.89, "Hf": 4.51, "O": -1.96, "Si": 3.41}}, "run_times": ["r²SCAN+rVV10 relaxation, perturbation theory with a field and Allen–Feldman sums in our DFT code (101 atoms): 533 s on 16 vCPUs (AMD EPYC)."]}